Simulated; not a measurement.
{"series": "Core levels after a step on α-cristobalite SiO₂(101) with 4.9 single silanols per nm²: SiHL₃ binds at O–H and loses L as HL", "what_changes": "the ligand L", "about": "These values are gathered from the members' own records, and the series may have further members that aren't given here. A pair of members is compared in the methods that have both. The methods disagree on it if two put it in opposite orders, each by more than any stated margin, and it's otherwise too close to tell if one is within that margin. Signs are counted likewise. A percentage is null where the mean size is within the margin. Agreement between methods doesn't show that they're right.", "quantities": [{"quantity": "Si 2p3/2 binding energy from the clean face's vacuum level, in eV", "methods_and_checks": ["Plane-wave PAW DFT in VASP 6.6.1, as the difference of total energies with and without a core hole, corrected on a surface for the hole's periodic images. Each functional takes the same structure, which r²SCAN+rVV10 in our DFT code relaxed, mostly from a learned potential's proposal. Each element's binding energies are tied to one measured line, so the functionals' agreement on their size shows little, and it's their changes between members that test them. The runs have a frozen core, and on our test molecules r²SCAN's 2p shifts of Al, Si, P and S were on average 6 to 7% larger than all-electron PySCF's, by up to 0.6 eV, and some metals' were off by as large a share or more. A small shift whose initial- and final-state parts nearly cancel can be off by a larger one. A member with unlike atoms of an element gives the sort that its note names. Unless the quantity names an element, that atom can be of another element from one member to the next, as the one that binds comes first. Outside metals each face has its own zero, its vacuum level, so a change of binding energy between faces includes that of their potentials, and spectra wouldn't show it as it stands. Members can differ in their site and coverage, and their own records have the known errors."], "members": [{"member": "Cl", "note": "2p3/2 of Si in Cl2HSi, bonded to H and 2 Cl, and to O of the surface; its sort is unchecked against measurements", "r²SCAN": 109.32, "HSE06": 109.38, "PBEsol": 109.12}, {"member": "NMe₂", "note": "2p3/2 of Si in C4H13N2Si, bonded to H and 2 N, and to O of the surface; its sort is unchecked against measurements", "r²SCAN": 107.3, "HSE06": 107.34, "PBEsol": 107.17}], "agreement": {"margin": 0.1, "all methods": {"on_each_member's_sign": {"agree": 2, "disagree": 0}, "on_each_pair's_order": {"agree": 1, "disagree": 0}}, "HSE06 against r²SCAN": {"on_each_member's_sign": {"agree": 2, "disagree": 0}, "on_each_pair's_order": {"agree": 1, "disagree": 0}, "mean_difference": 0.05, "mean_absolute_difference_as_percent_of_the_mean_size": 0.0, "mean_absolute_difference_in_changes_between_members_as_percent_of_their_mean_size": 1.0}, "PBEsol against r²SCAN": {"on_each_member's_sign": {"agree": 2, "disagree": 0}, "on_each_pair's_order": {"agree": 1, "disagree": 0}, "mean_difference": -0.165, "mean_absolute_difference_as_percent_of_the_mean_size": 0.2, "mean_absolute_difference_in_changes_between_members_as_percent_of_their_mean_size": 3.5}}}, {"quantity": "shift from the substrate's own line, of a surface atom that the species has changed, in eV", "methods_and_checks": ["Plane-wave PAW DFT in VASP 6.6.1, as the difference of total energies with and without a core hole, corrected on a surface for the hole's periodic images. Each functional takes the same structure, which r²SCAN+rVV10 in our DFT code relaxed, mostly from a learned potential's proposal. Each element's binding energies are tied to one measured line, so the functionals' agreement on their size shows little, and it's their changes between members that test them. The runs have a frozen core, and on our test molecules r²SCAN's 2p shifts of Al, Si, P and S were on average 6 to 7% larger than all-electron PySCF's, by up to 0.6 eV, and some metals' were off by as large a share or more. A small shift whose initial- and final-state parts nearly cancel can be off by a larger one. A member with unlike atoms of an element gives the sort that its note names. Unless the quantity names an element, that atom can be of another element from one member to the next, as the one that binds comes first. Outside metals each face has its own zero, its vacuum level, so a change of binding energy between faces includes that of their potentials, and spectra wouldn't show it as it stands. Members can differ in their site and coverage, and their own records have the known errors."], "members": [{"member": "Cl", "note": "1s of surface O bonded to Si, and to Si of the species; its sort is unchecked against measurements", "r²SCAN": 0.66, "HSE06": 0.64, "PBEsol": 0.67}, {"member": "NMe₂", "note": "1s of surface O bonded to Si, and to Si of the species; its sort is unchecked against measurements", "r²SCAN": -0.15, "HSE06": -0.18, "PBEsol": -0.12}], "agreement": {"margin": 0.1, "all methods": {"on_each_member's_sign": {"agree": 2, "disagree": 0}, "on_each_pair's_order": {"agree": 1, "disagree": 0}}, "HSE06 against r²SCAN": {"on_each_member's_sign": {"agree": 2, "disagree": 0}, "on_each_pair's_order": {"agree": 1, "disagree": 0}, "mean_difference": -0.025, "mean_absolute_difference_as_percent_of_the_mean_size": 6.2, "mean_absolute_difference_in_changes_between_members_as_percent_of_their_mean_size": 1.2}, "PBEsol against r²SCAN": {"on_each_member's_sign": {"agree": 2, "disagree": 0}, "on_each_pair's_order": {"agree": 1, "disagree": 0}, "mean_difference": 0.02, "mean_absolute_difference_as_percent_of_the_mean_size": 4.9, "mean_absolute_difference_in_changes_between_members_as_percent_of_their_mean_size": 2.5}}}]}